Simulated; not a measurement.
{"what": "Modifying a surface, as before an etch: NH₂ replaced by F, on a rearranged form of amorphous Si₃N₄ with NH₂ and NH", "coverage": "2 exchanges in the cell, which is 1.7 per nm²", "series": "The coverage changes, through 1, 2 and 3 in the cell.", "method": "Plane-wave PAW DFT in our DFT code, with a smooth cutoff centred on 570 eV, a Γ-centred 2×2 mesh, a dipole correction, and Gaussian smearing of 0.02 eV, extrapolated to zero. Slabs and gases were relaxed in r²SCAN+rVV10. RPBE, rev-vdW-DF2 and HSE06 are single points on the r²SCAN+rVV10 structures and lattice, and of those only rev-vdW-DF2 has dispersion. The cell keeps the untreated lattice, so a modified layer can be strained. Energies have no zero-point, thermal or spin–orbit terms, and none is a barrier. Each slab's energy had a search for lower electronic states, spin-polarised ones included (a lighter one in HSE06). Each gas is the lowest of a few shapes, in each functional's own lowest spin, which needn't be the measured ground state.", "starting_surface": "H₂₈N₄₆Si₃₁, over 116.4 Å². The slab was cut from a glass that learned NEP potentials quenched from the melt, and that r²SCAN+rVV10 relaxed to zero stress. Its lower part is held, and the cut bonds there are capped with H. The learned PET-MAD-S 1.6 annealed both the glass and the slab's top, and r²SCAN+rVV10 then chose among several forms. This is one patch of 1.2 nm² of one glass, whose sites differ from each other and from other patches'. Its top has tetrahedra that share an edge, which may be unusually reactive. All that, and any count in its name, describes the surface as it was first made. A further search with nothing added, on learned potentials and then in DFT, found a rearranged form, which is the start here. Its energy against the first, in eV a cell, is -2.94 in r²SCAN+rVV10, -3.68 in RPBE and -2.88 in rev-vdW-DF2. Back bonds broken: 8 Si–N. New ones: 6 Si–N. It has 4 more NH and 2 fewer NH₂. Pairs of tetrahedra that share an edge, which may be unusually reactive: 7, against 5 at first. Atoms other than H, N, O, S and halogens that lie over 1.2 Å from the first places that they best match: 5 Si (up to 2.5 Å; 2 lifted, by up to 2.4). Its top, from which heights count, lies 0.6 Å above the first form's. A real surface needn't have this form.", "search": "Basin hopping with short anneals, on the learned potentials PET-MAD-XS and PET-MAD-S (1.6), which have no spin, tried 4,195 structures, with the added atoms on the surface, in its bonds and beneath it. The lowest from a search that began on the surface as it was first made was a start and a candidate too. The lowest structures at a neighbouring coverage (after a further search) and with other added elements were also tried here, first on a learned potential. The surface's own atoms could move, but none was added or lost beyond the exchange, which fixes only the net composition. A structure didn't count if a molecule had come off (but for a hydride that hydrogen bonds hold), if two like added atoms had bonded, if one lay among the held atoms, or if it stood over 6 Å above the starting top. DFT calculated 16 of them and relaxed 10, with PET-MAD-S choosing the optimiser's steps. The lowest in this cell needn't be the real surface's form, nor one that it can reach.", "known_errors": "This surface's values haven't been checked against measurements. On elemental metals, r²SCAN+rVV10 overbound 14 measured adatoms by a mean 12% of their bonds (0.41 eV), and RPBE erred by 5%. Against nine measured enthalpies of reactions among main-group gases, the bare electronic energies were off by a mean 2% (0.16 eV) in r²SCAN+rVV10, 8% in RPBE, 5% in rev-vdW-DF2 and 2% in HSE06. Against four of tungsten's fluorides, which also lack spin–orbit coupling, r²SCAN+rVV10 overbound by a mean 7% (0.9 eV). Removal energies haven't been checked against measurements, and aren't etch rates. They can jump by several eV between coverages, with how well the hole heals. Of about 1,600 whose remaining atoms another calculation also reached, a fifth were over 10% lower with the rest in its lowest known form. RPBE's removal energies can be far below the others'. In one test each on Si, TiN and HfO₂, relaxing the slabs in RPBE at its own volume raised them by 1, 5 and 19% (up to 0.65 eV), which closed under a fifth of that difference. A second search, twice as hard and from another seed, ended over 0.05 eV a cell above or below the first in 3 of 78 plain overlayers, and in 33 of 76 rebuilt layers. Those 33 differed by a median 3% of the mean reaction energy (0.04 eV), and four by over 10%. On the same structures and one k-point, VASP differed from our DFT code by a mean 0.7% in both 173 reaction energies (0.01 eV) and 100 removal energies (0.03 eV).", "lowest_structure_in_r²SCAN+rVV10": "The added atoms lie on the surface, and break none of its back bonds.", "reaction_energies_eV (negative is downhill)": [{"reaction": "NH₂(surface) + HF(g) → F(surface) + NH₃(g)", "mean_from_the_starting_surface": {"r²SCAN+rVV10": -0.98, "RPBE": -1.09, "rev-vdW-DF2": -0.9, "HSE06": -1.01}, "methods_on_its_sign": "they agree", "mean_from_1_to_2_in_the_cell": {"r²SCAN+rVV10": -0.93, "RPBE": -1.02, "rev-vdW-DF2": -0.85, "HSE06": -0.95}}, {"reaction": "NH₂(surface) + 1/2 F₂(g) → F(surface) + 1/2 N₂(g) + H₂(g)", "mean_from_the_starting_surface": {"r²SCAN+rVV10": -2.79, "RPBE": -2.98, "rev-vdW-DF2": -2.77, "HSE06": -2.81}, "methods_on_its_sign": "they agree"}], "the_modified_layer": {"about": "All in r²SCAN+rVV10, as means over each group. For the surface's own atoms, two numbers are the values before and after the modification. Bonds are judged by distance. A back bond joins two of the starting surface's atoms, other than H and terminal groups, and counts as broken once it's 25% longer or another atom has gone into it. ICOHP (more negative for a stronger covalent bond, and not a bond energy) and the bond order ICOBI come from our DFT code's own, still provisional projection, and compare only between bonds of the same elements. Bader's charges are left out where their basins are in doubt. Löwdin's depend on the projection, and show only trends.", "added_atoms": [{"atoms": "2 F, bonded to 1 Si", "height_over_those_Å": 0.96, "Bader_charge_e": -0.89, "Löwdin_charge_e": -0.49, "F–Si": {"length_Å": 1.601, "ICOHP_eV": -8.55, "ICOBI": 0.64}}], "lowest_and_highest_added_atom_over_the_starting_top_Å": [-2.49, -1.1], "mean_distance_to_the_nearest_like_added_atom_Å": {"F": 3.96}, "the_surface's_atoms": [{"atoms": "2 Si, bonded to 1 F of the added atoms", "rise_Å": -0.02, "Bader_charge_e": [3.21, 3.26], "change_of_Löwdin_charge_e": 0.14, "back_bonds_an_atom": {"before": 3.0, "kept": 3.0}, "kept_back_bonds": {"to": "N", "length_Å": [1.724, 1.707], "ICOHP_eV": [-8.01, -8.26], "ICOBI": [0.79, 0.813]}}], "broken_back_bonds_in_the_cell": 0}, "levels_eV": {"about": "The edges are the highest filled and lowest empty levels on the mesh, from the vacuum over the top face. The whole slab's are often states of its untreated back, so the upper half's take only levels with a third or more of their weight above about the starting slab's middle, and can jump by 1 eV or more as a level crosses that share. They are a thin slab's, which may be surface states, and aren't the bulk's ionisation energy or electron affinity.", "edges": {"r²SCAN+rVV10": {"before": {"whole_slab": [-4.54, -0.8], "upper_half": [-4.82, -0.8]}, "after": {"whole_slab": [-5.0, -0.99], "upper_half": [-5.02, -0.99]}}, "HSE06": {"before": {"whole_slab": [-5.15, -0.81], "upper_half": [-5.43, -0.81]}, "after": {"whole_slab": [-5.63, -0.92], "upper_half": [-5.64, -0.92]}}}, "rise_of_the_vacuum_level_over_the_held_atoms'_potential": {"r²SCAN+rVV10": 0.49, "RPBE": 0.47, "rev-vdW-DF2": 0.47, "HSE06": 0.5}}, "other_structures": {"others_that_r²SCAN+rVV10_relaxed_to_within_0.01_to_0.2_eV_a_cell": 3, "some_with_other_sites_or_bonds (which needn't be the next lowest)": [{"r²SCAN+rVV10_energy_above_this_one_eV_a_cell": 0.35, "added_atoms": "2 F bonded to 1 Si. Broken bonds of the surface's own: 1. New ones: 1."}]}, "structure": {"about": "Relaxed in r²SCAN+rVV10, in Cartesian Å, and without its 51 deepest atoms.", "cell": [[10.728, 0.0, 0.0], [0.593, 10.854, 0.0], [0.0, 0.0, 29.0]], "added": ["F 1.24 1.90 11.03", "F 8.47 3.15 9.64"], "others": ["H 8.11 0.02 12.11", "H 9.80 9.83 11.40", "N 8.85 10.17 11.40", "H 6.04 9.94 11.28", "H 4.63 2.46 11.06", "H 1.92 4.98 11.00", "N 3.87 1.85 10.76", "H 2.88 10.53 10.54", "N 6.29 10.42 10.42", "N 2.17 4.35 10.26", "Si 2.42 2.65 10.25", "H 5.70 8.26 9.99", "Si 7.99 10.21 9.94", "Si 4.34 0.48 9.78", "N 3.41 10.50 9.67", "H 8.72 5.63 9.47", "N 5.97 7.86 9.10", "H 10.16 4.22 9.02", "N 8.71 8.90 8.96", "N 7.45 0.68 8.91", "N 8.57 6.13 8.60", "Si 1.69 4.38 8.58", "Si 7.63 7.58 8.57", "N 2.21 2.66 8.53", "Si 8.36 2.04 8.49", "Si 2.53 9.82 8.35", "N 10.75 4.64 8.32", "N 0.81 10.08 8.29", "N 4.71 1.05 8.18", "N 3.07 8.13 8.17", "Si 10.22 9.00 7.90", "N 9.87 1.75 7.86", "Si 4.78 7.80 7.80", "H 5.51 3.68 7.79", "H 10.48 2.55 7.72", "N 11.00 7.45 7.70", "N 4.51 3.71 7.66", "Si 6.33 0.93 7.60", "Si 3.61 2.29 7.58", "Si 9.99 6.01 7.56", "N 2.36 5.50 7.42", "N 7.21 2.40 7.27", "Si 1.95 7.21 7.17", "N 5.07 6.24 7.14", "Si 10.37 0.36 6.98", "N 7.28 7.56 6.94", "N 2.97 10.47 6.85", "Si 3.94 5.08 6.84"]}, "run_times": ["r²SCAN+rVV10 relaxation of the starting surface in our DFT code, with other functionals' single points, 2 runs (105 atoms): 274 to 1,083 s each on 16 vCPUs (AMD EPYC).", "r²SCAN+rVV10 relaxations of a gas in our DFT code, with other functionals' single points, 5 runs (2 to 4 atoms): 29 to 1,851 s each on 8 vCPUs (AMD EPYC).", "relaxations with the treatment undone, on the learned potential PET-MAD-S (1.6): 593 s on 16 vCPUs (AMD EPYC 9755).", "HSE06 single points in our DFT code, from r²SCAN+rVV10's states, 2 runs (101 to 105 atoms): 25 to 26 s each on one H100.", "basin hopping on the learned potentials PET-MAD-XS and PET-MAD-S (1.6), 3 runs (101 atoms): 1,083 to 2,455 s each on 16 vCPUs (AMD EPYC, Intel Xeon).", "r²SCAN+rVV10 relaxations of a coverage's candidates in our DFT code, with other functionals' single points (101 atoms): 1,562 s on 16 vCPUs (Intel Xeon 6975P-C).", "relaxations with a learned potential, and not DFT, 3 runs (101 atoms): 1 to 2 s each on one shared H100.", "a look for atoms to remove, on the learned potential PET-MAD-S (1.6): 1 s on 16 vCPUs (AMD EPYC 9755)."]}